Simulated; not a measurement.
{"formula": "ScAsO3", "space_group": "R3m", "property": "band gap", "method": {"name": "HSE06, without phonons or spin–orbit coupling, but for the values that name the coupling", "program": "our DFT code"}, "notes": ["HSE06's band edges were sought on its k-mesh, at points where the ground state's bands lie at or near their edges, and where its own levels pointed to a narrower gap. So a place that symmetry doesn't fix is usually taken from those bands, and is only rough.", "Coordinates of k are in the reciprocal axes of the conventional cell."], "values": {"band_gap_eV": 5.66, "gap_type": "indirect", "valence_top_at": "near k = (0.34, 0.3, 0.42)", "conduction_bottom_at": "zone-boundary point k = (0.5, 0, 0.5)", "least_direct_gap_eV": 5.79, "least_direct_gap_at": "zone-boundary point k = (0.5, 0, 0.5)", "band_gap_with_spin_orbit_eV": 5.66}, "structure": {"cell": {"a": 5.748, "c": 7.619}, "sites": [["Sc", "3a", 0, 0, 0], ["As", "3a", 0, 0, 0.3626], ["O", "9b", 0.1857, 0.8143, 0.8915]], "relaxed_in": "r²SCAN", "starting_structure": "a calculated one, made by putting other elements into a structure from the Materials Project or the Crystallography Open Database and relaxing it with the learned potential PET-OMat"}, "ground_state": {"method": "r²SCAN", "program": "our DFT code", "energy_above_hull_meV_per_atom": 29, "band_gap_eV": 4.64, "magnetic_order": "none"}, "notes_on_the_results": {"notes": ["Spin–orbit coupling doesn't change the gap in r²SCAN on this structure, and so is taken not to change HSE06's.", "The remaining notes are on the crystal's structure and ground state.", "An estimate puts this formula's other structure higher. It rests on a stored DFT result in VASP's r²SCAN, shifted by a fit to the scale of our DFT code's r²SCAN. Only the shift depends on a structure that a learned potential relaxed."], "on_the_method": {"known_error": "In our tests on crystals other than halides to which it gave 4 to 6 eV, HSE06 missed 14 measured band gaps by 0.4 eV on average, nearly always too narrow, and 28 edges of absorption by as much, either way."}}, "run_times": {"this_property": ["Our DFT code, HSE06 single point with band energies (5 atoms, 80 k-points, bands at 5 k-points): 11 s on 16 vCPUs (AMD EPYC).", "Our DFT code, r²SCAN+SOC single point with band energies (5 atoms, 112 k-points, with a search for the band edges over many further k-points): 10 s on 16 vCPUs (AMD EPYC).", "Together these used 5.6 vCPU-minutes.", "Of these, the runs added for a study of the band edges with spin–orbit coupling (methods run: r²SCAN+SOC) used 2.7 vCPU-minutes.", "A calculation may also rest on runs that weren't added for it."]}}